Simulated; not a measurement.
{"formula": "BiNF3", "space_group": "C2/c", "property": "refractive index and optical absorption", "method": {"name": "r²SCAN by independent particles, moved to HSE06's gap, without excitons, local fields, phonons or spin–orbit coupling", "program": "dft", "known_error": "In our tests on 54 crystals with direct gaps over 1.2 eV, it missed the refractive index measured below the gap by 3% on average, while Abbe numbers were about a quarter too high, and absorption near the edge was often only half the measured."}, "notes": ["Local fields would lower the index and the absorption most for light polarised perpendicular to its layers. In our tests on four layered semiconductors, that index less the one within the layers was 0.2 to 0.6 too high, so a large birefringence may be half the real one, and a small one many times too small or of the wrong sign. If p, d or f levels of Bi form a band edge, spin–orbit coupling mixes them, which can brighten a weak or forbidden transition, though not one that parity forbids, and can shrink the spread between polarisations.", "The onsets share the error of HSE06's gap. In our tests on 56 compounds of Tl, Pb or Bi, HSE06 without spin–orbit coupling missed the measured gap by 0.5 eV on average, and was usually too wide.", "Coordinates of k are in the reciprocal axes of the conventional cell.", "The remaining notes are on the crystal's structure and ground state.", "Without spin–orbit coupling, the gap in r²SCAN of a compound of Pb, Bi or Po can be far wider than the real one, as it is in PbTe and Bi₂Te₃.", "With spin–orbit coupling a gap in r²SCAN is usually too narrow, so it needn't be nearer the real one than the gap without."], "caution": "Some of these results are doubtful; see the notes after them.", "values": {"refractive_index_at_long_wavelengths": 1.64, "electronic_permittivity": 2.67, "refractive_index_at_589_nm": 1.66, "refractive_index_at_589_nm_by_polarisation": {"at 32° from a": 1.61, "at 46° from c": 1.64, "along b": 1.71}, "birefringence_at_long_wavelengths": 0.093, "birefringence_at_589_nm": 0.097, "abbe_number": 44, "onset_of_direct_absorption_at_1_per_μm_eV": 6.64, "onset_above_band_gap_eV": 0.08, "onset_of_direct_absorption_at_10_per_μm_eV": 6.8, "direct_absorption_at_589_nm_per_μm": 0, "efficiency_of_an_ideal_solar_cell_0.5_μm_thick_by_direct_absorption_percent": 0.0}, "structure": {"cell": {"a": 12.128, "b": 11.045, "c": 5.247, "beta": 103.87}, "sites": [["Bi", "8f", 0.1541, 0.1196, 0.5312], ["N", "4e", 0, 0.5629, 0.25], ["N", "4e", 0, 0.6618, 0.25], ["F", "8f", 0.0755, 0.082, 0.0987], ["F", "8f", 0.182, 0.2842, 0.2948], ["F", "8f", 0.2591, -0.0016, 0.8882]], "relaxed_in": "r²SCAN", "starting_structure": "a calculated one from the Alexandria database"}, "ground_state": {"method": "r²SCAN", "program": "dft", "energy_above_hull_meV_per_atom": 104, "magnetic_order": "none"}, "notes_on_the_results": {"notes": ["Every transition is moved up by 0.90 eV, which makes the least direct gap 6.58 eV, as in HSE06. That is also its band gap, to within 0.02 eV.", "The transition across r²SCAN's least direct gap, at the zone-boundary point k = (0.5, 0.5, −0.5), is forbidden or nearly so: its Kane energy 2|p|²/m is under 0.01 eV. The first transition at that point whose mean Kane energy is 1 eV or more lies 0.41 eV higher.", "Some polarisation reaches 1 per μm at 6.60 eV, and at 6.71 eV all of them do, a spread of 0.11 eV. The first polarisation lies along b and the last at 39° from a, 90° apart.", "Up to 14 eV, the mean ε₂, smoothed by 0.1 eV, has peaks of 4.3 at 8.3 eV and 3.5 at 9.8 eV.", "Spin–orbit coupling, which is left out, narrows the least direct gap by 0.71 eV, and may move the onsets by as much.", "The remaining notes are on the crystal's structure and ground state.", "The crystal's relaxation moved far from the starting structure."]}, "run_times": {"this_property": ["HSE06 single point with band energies (20 atoms, 24 k-points, bands at 5 k-points): 22 s on 16 vCPUs (AMD EPYC).", "r²SCAN single point with independent-particle optics (20 atoms, 48 k-points, 24-point k-mesh for the optics, 156 bands, k·p interpolation between the k-points): 84 s on 4 vCPUs (AMD EPYC).", "r²SCAN single point with independent-particle optics (20 atoms, 48 k-points, 1 k-point for the optics, 46 empty bands): 25 s on 4 vCPUs (AMD EPYC).", "Together these used 13 vCPU-minutes."]}}